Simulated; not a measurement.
{"formula": "Rb4MnS4", "space_group": "P4_2/nmc", "property": "relaxed structure and formation energy", "method": {"name": "r²SCAN+rVV10", "program": "dft"}, "notes": ["A learned potential took the relaxation's first steps, and DFT finished it. No distortion of lower symmetry was looked for, except any that an order of spins or orbitals brings, so the crystal may be unstable against one.", "The hull is built from a list of measured and predicted phases of these elements, in the same method. Most of those were relaxed by a learned potential and then loosely by DFT, which in a few left the potential's cell as it was.", "In our tests the cohesive energies of 22 transition metals missed by 0.4 eV per atom on average, and a compound carries its elements' errors in proportion.", "The formation energy is relative to bcc Rb, antiferromagnetic δ-Mn (lower in r²SCAN+rVV10 than its usual form) and orthorhombic S₈.", "Our list of phases has no other structure of this formula, so none was compared.", "r²SCAN+rVV10 can give a metal moments that are too large, or that the real one lacks, and can choose the wrong order."], "caution": "Some of these results are doubtful; see the notes after them.", "structure": {"origin_choice": 2, "cell": {"a": 9.121, "c": 6.796}, "sites": [["Rb", "8g", 0.25, 0.027, 0.598], ["Mn", "2a", 0.75, 0.25, 0.75], ["S", "8g", 0.25, 0.544, 0.0818]], "relaxed_in": "r²SCAN+rVV10", "before_relaxation": {"source": "a calculated one from the Alexandria database", "space_group": "P4_2/nmc", "origin_choice": 2, "cell": {"a": 9.271, "c": 6.921}, "sites": [["Rb", "8g", 0.25, 0.025, 0.5946], ["Mn", "2a", 0.75, 0.25, 0.75], ["S", "8g", 0.25, 0.5468, 0.083]]}}, "values": {"formation_energy_eV_per_atom": -1.18, "energy_above_hull_meV_per_atom": 54, "cohesive_energy_eV_per_atom": 3.3, "band_gap_eV": 0.0, "states_at_fermi_level_per_eV_per_atom": 0.13, "unenhanced_sommerfeld_coefficient_mJ_per_K2_per_mol_of_atoms": 0.3, "density_g_per_cm3": 3.08, "volume_Å3_per_atom": 31.41, "magnetic_order": "ferromagnetic", "kind_of_order_is_decided_in_this_method": false, "net_moment_μB_per_formula_unit": 3.0, "dimensions_of_bonding": 3, "is_polar": false, "nearest_neighbours_Å": {"Mn–S": 2.2, "Rb–S": 3.35}, "neighbours": {"Rb": "6 S at 3.35 to 3.57 Å and 1 Mn at 3.46 Å", "Mn": "4 S at 2.20 Å [MnS₄ tetrahedron, angles 106 to 117°]", "S": "1 Mn at 2.20 Å and 6 Rb at 3.35 to 3.57 Å"}, "lowest_mixture_of_other_formulas": [{"formula": "Rb2MnS2", "space_group": "Ibam", "share_of_atoms": 0.556, "formation_energy_eV_per_atom": -1.339, "structure_is_from": "the Materials Project"}, {"formula": "Rb2S2", "space_group": "P-62m", "share_of_atoms": 0.444, "formation_energy_eV_per_atom": -1.103, "structure_is_from": "the Materials Project"}], "energy_above_that_mixture_meV_per_atom": 54}, "notes_on_the_results": {"notes": ["The states at the Fermi level are averaged over about 0.1 eV. Its bands overlap so little that this average may be what gives it most of them, so they and the Sommerfeld coefficient are only rough.", "The relaxed crystal is itself among the listed phases, one from Alexandria.", "The magnetic order is undecided, since the lowest states are too close to rank with confidence.", "A distortion to a lower symmetry strains the crystal by up to 2.2% and shifts atoms by up to 0.08 Å, which is averaged out in the structure that is given. Before that averaging, Mn has 4 S (2 at 2.19 and 2 at 2.22 Å).", "Any gap is under 0.05 eV, as the valence and conduction bands touch or nearly do.", "Its bands, in r²SCAN+rVV10, touch or overlap only slightly, and that functional can close a real gap."], "on_the_method": {"known_error": "On compounds with a large volume per atom in our tests, it missed measured formation enthalpies by 0.06 eV per atom and volumes by 1.7% on average. Its competing phases and elements may have used any of our builds. Put on one zero, their energies agreed within 0.13 meV per atom in nine of ten, but about one magnetic run in fifty ended in another state."}}, "run_times": {"relaxation_and_ground_state": ["The learned potential PET-OMat, first guess at the structure, which DFT may not use (18 atoms): 9 s on 4 vCPUs (AMD EPYC).", "r²SCAN+rVV10 single point, 5 runs (18 atoms): from 30 s to 92 s (both of those: 24 k-points, spin-polarised, light settings) on 4 vCPUs (Intel Xeon), summing to 4.8 min.", "r²SCAN+rVV10 single point, 22 runs (spin-polarised): from 8 s (18 atoms, 54 k-points, light settings) to 5.2 min (72 atoms, 64 k-points) on 16 vCPUs, summing to 19 min.", "r²SCAN+rVV10 relaxation, 5 runs (spin-polarised): from 21 s (18 atoms, 72 k-points, 5 steps) to 2.6 min (36 atoms, 36 k-points, 10 steps) on 16 vCPUs, summing to 9.0 min.", "r²SCAN+rVV10 single point with band energies, 5 runs (18 atoms, 160 k-points, spin-polarised): from 41 s (bands at 18 k-points) to 65 s (bands at 13 k-points) on 16 vCPUs (Intel Xeon), summing to 4.2 min.", "Together these used 8.8 vCPU-hours."]}}